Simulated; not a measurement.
{"formula": "ScAlTeO6", "space_group": "P-31c", "property": "point defect", "of": {"defect": "Al on Sc's site"}, "method": {"name": "r²SCAN supercell at one k-point, searched from several starting structures in PBEsol, relaxed in VASP, given its energies by single points in our DFT code, corrected for its size, and set against HSE06's band edges", "program": "VASP 6.6.1 for the supercells' structures, with our DFT code for their energies, our DFT code for the band edges and the permittivity, and pydefect 0.10.1 for the correction", "known_error": "This sort of defect wasn't checked systematically, but donors' levels deeper than 0.1 eV were 0.4 eV from measured ones on average, and anion vacancies' 0.6 eV, and localised holes were up to 0.8 eV too deep; formation energies were 0.5 eV off for Schottky and Frenkel pairs, nearly all in halides, and a like calculation of neutral oxygen vacancies was 0.8 eV off. All those tests but the oxygen vacancies' had VASP's energies for the supercells, and not our DFT code's. The cells weren't relaxed again in our DFT code, which would usually change the energies only slightly."}, "notes": ["Charges from +2 to −2 were calculated, in a supercell of 72 atoms whose images lie 9.9 Å apart. There, at one mean-value k-point, away from Γ, VASP relaxed 14 defect structures with PBEsol, and then, with r²SCAN, the best at each charge that the defect held. A relaxation stops, often at its first step in the second functional, once it is predicted to gain under 4 meV more in the first or 8 meV in the second, and that gain is counted. One that runs out of steps may have up to 50 meV left. The size correction (after Kumagai and Oba) uses a static permittivity of 13.3 to 13.4 by axis.", "O₂ is taken as no richer than at 1000 K and 1 bar, and all else is at 0 K.", "An electron that might trap itself beside it wasn't sought. This Al has its usual valence at a charge of 0, so at −2 the last electrons may be trapped on the host's atoms beside it. Only the nearest neighbours are listed, so longer bonds may be left out. HSE06 often makes so wide a gap too narrow, by a few tenths of an eV or, in the widest, by over 2 eV, so levels may lie further from one edge or both than is given, and one just inside the true gap may be missed. The edges' error also passes into the formation energies of charged states, and of those with a shallow or localised carrier.", "The remaining notes are on the crystal's structure and ground state.", "The gap in r²SCAN is typically 20 to 30% too narrow, by our tests."], "caution": "Some of these results are doubtful; see the notes after them.", "values": {"host_band_gap_eV": 5.29, "stable_charges": [1, 0], "further_charges_may_be_stable": true, "transition_levels": [{"charges": "+1/0", "above_valence_band_eV": 1.0, "below_conduction_band_eV": 4.29, "kind": "hole localised at the defect"}], "formation_energy_with_fermi_level_at_valence_band_top_eV": {"+2": null, "+1": 0.46, "0": 1.46}, "formation_energy_with_fermi_level_in_mid_gap_eV": 1.46, "growth_for_these_energies": {"favours_the_defect": "most", "chemical_potentials_from_elements_at_0_K_eV": {"Al": -6.62, "Sc": -8.04}, "in_equilibrium_with": ["the phases into which the crystal would decompose, in its place", "solid Al₂TeO₆ (structure by analogy)", "solid Sc₂TeO₆ from the Materials Project"]}, "unpaired_electrons": {"+1": 1, "0": 0}}, "structure": {"cell": {"a": 4.957, "c": 9.149}, "sites": [["Sc", "2b", 0, 0, 0], ["Al", "2c", "1/3", "2/3", 0.25], ["Te", "2d", "2/3", "1/3", 0.25], ["O", "12i", 0.0026, 0.355, 0.1361]], "relaxed_in": "r²SCAN", "starting_structure": "a calculated one from the Alexandria database"}, "ground_state": {"method": "r²SCAN", "program": "our DFT code", "energy_above_hull_meV_per_atom": 24, "magnetic_order": "none"}, "notes_on_the_results": {"notes": ["Aligned by the mean electrostatic potential, HSE06's valence-band top lies 0.84 eV below r²SCAN's, and its conduction-band bottom 0.46 eV above r²SCAN's, whose gap is 3.99 eV with the supercell's settings. These values leave out spin–orbit coupling, which hardly changes the ground state's gap. Unless it is said below, a deep level stays put while those edges move, so its depth changes by that edge's shift.", "The formation energies and levels are from single points in our DFT code with r²SCAN, at the same k-point, on the structures that VASP relaxed: the perfect cell's and the defect's at charges of +2, +1, 0, −1 and −2, and also as the trapped hole distorts it. The elements' energies are our DFT code's too, as the chemical potentials are. The structures, the spins, the orbitals that decide which states count and the relaxation that follows a capture are VASP's. So are r²SCAN's own gap and band edges above, and the energy by which the perfect crystal traps a carrier, which therefore compares only roughly with the energies here.", "At the level (+1/0) the hole is localised on a single O (one with 2 Al and 1 Te neighbours). Its energy is taken from the orbital that it empties, in the distorted cell with that orbital filled, since r²SCAN would spread it out, and moves with the valence-band top from r²SCAN to HSE06.", "At a charge of 0, it has 6 O at 2.05 Å, where Sc had 6 O at 2.15 Å. At a charge of −2, it has 6 O at 1.87 to 2.08 Å, where Sc had 6 O at 2.15 Å. At a charge of +1 the defect has the localised hole. 78% of its orbital is on one O. The O's 2 bonds to Al, of 1.94 to 2.05 Å, lengthen by between 0.11 and 0.16 Å, and its bond to Te, of 1.94 Å, lengthens by 0.13 Å.", "At a charge of +2 it or the atoms near it can rearrange, but the best such structure that was found didn't come out stable: it has 6 O at 1.91 to 2.10 Å, where Sc had 6 O at 2.15 Å, and one O atom has moved 0.8 Å off its site, and two O have formed a bond of 1.52 Å.", "These energies put the crystal 24 meV per atom above its competing phases of other formulas, which is within the functional's error, so it is taken as level with them, which narrows the chemical potentials' range or fixes them.", "The following capture's numbers are only for information, and aren't settled, since the energy of one of its two charges isn't. At a charge of −2 the defect can capture a hole from the valence-band top, which frees 4.23 eV. The atoms then move, by 1.2 amu^½ Å in mass-weighted distance, and give 0.98 eV to phonons, so the emission peaks at 3.25 eV. Of that relaxation, 0.25 eV is the correction for the cell's size, mostly for the ions' polarisation beyond it. The motion and its forces are only those within the cell. By the forces that set off that motion, the phonons' mean energy is 74 meV, and so the Huang–Rhys factor is 13. That makes the band 0.63 eV wide at half its height in the cold, and 0.67 eV at 300 K. The two states' parabolas cross 2.7 eV up, which is the classical barrier to capture without light. Any error in HSE06's gap passes into these energies. This capture is at the level (−1/−2), 4.23 eV above the valence-band top and 1.06 eV below the conduction-band bottom. That isn't among the levels above, since the state at a charge of −1 misses being stable by 0.25 eV where it comes nearest. In that state, with one unpaired electron and 75% of the atoms' spin on one Te and five O, it has 6 O at 1.93 to 2.07 Å, where Sc had 6 O at 2.15 Å.", "At a charge of −2, but for the move of the conduction-band bottom to HSE06's, electrons are bound hardly more deeply than in the perfect crystal, if at all, and may lie on the host. So that charge isn't counted. By this method a hole also traps itself in the perfect crystal, by 0.75 eV, so no more than the rest of its depth binds it to the defect. Whether a charge more negative than 0 is stable isn't known, since that turns on an energy that this method can't give.", "These numbers aren't settled, and are only for information. With the Fermi level at the valence-band top, the formation energy came out at 6.19 eV at a charge of −1 and 10.42 eV at −2. Counted from the valence-band top, the runs put the level (0/−2) at 4.48 eV.", "With two or more holes, this defect may have a lower structure than the search found, since the atoms around it can then bond or move in more ways than were tried. So the values that this is likeliest to change aren't given, and the others are for the structures that were found."]}, "run_times": {"this_property": ["Our DFT code, r²SCAN single point (18 atoms, 75 k-points): 7 s on 4 vCPUs (AMD EPYC).", "Our DFT code, HSE06 single point with band energies (18 atoms, 32 k-points, bands at 3 k-points): 35 s on 16 vCPUs (AMD EPYC).", "Our DFT code, r²SCAN single point with band energies (18 atoms, 144 k-points, bands at 4 k-points): 12 s on 4 vCPUs (AMD EPYC).", "Our DFT code, r²SCAN DFPT Γ-point phonons, permittivity and Born charges with their ground state (18 atoms, 75 k-points, further k-points of its own for the field's response): 35 s on 16 vCPUs (AMD EPYC).", "pydefect, finite-size charge corrections, 22 runs: 2 to 3 s each on 4 vCPUs (AMD EPYC), summing to 47 s.", "Our DFT code, r²SCAN single point, 7 runs (72 atoms, 1 k-point): from 15 s to 60 s (spin-polarised, charged cell) on 4 vCPUs (Intel Xeon), summing to 4.8 min.", "Our DFT code, r²SCAN single point with band energies (18 atoms, 144 k-points, bands at 14 k-points): 15 s on 4 vCPUs (Intel Xeon).", "Its runs, timed or not, include those on the perfect crystal, and any on an element, but not those behind its hull of competing phases."]}}